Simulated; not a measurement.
{"material": "amorphous SiO₂/largely crystalline HfO₂ with an oxide layer of 50% Nb and 50% Sc, at 10.9×10¹⁴ cations/cm²", "family": "thinner and thicker dipole layers between amorphous silica and largely crystalline hafnia", "design": {"dopant": "Nb", "codopant": "Sc", "share": 50, "cations": 12}, "added_cations_1e14_per_cm2": {"Nb": 5.44, "Sc": 5.44}, "method": "Learned potentials made this structure. NEP89 quenched the two films, and PET-MAD relaxed them, and then, with every mass set to 25 u, melted the middle of the stack at 5000 K, held it at 3200 K for 4.5 ps, cooled it to 1400 K in 9 ps and then to 100 K, and relaxed it. r²SCAN at 500 eV (PAW, Γ point, dipole correction) then relaxed it for up to 12 steps, towards 0.12 eV/Å. Atoms tagged 0 stayed where the potentials put them, and those tagged 2 moved as one body. The undoped stacks' and crystalline oxides' values were calculated beforehand in the DFT code, with the same PAW files. A threshold shift is the vacuum step of a blank, which is the same stack with a layer of HfO₂, less this stack's. The blank's layer has as many cations as this one. What HSE06 adds to the blank is taken from a blank with eight. No cell was tested for whether bonds still join the silica to the hafnia.", "check_against_measurements": "At this dose the method failed its check. With La, Al and Y, mean shifts from the blank were 0.37 V off, where predicting no shift gives 0.29, though the three came out in the measured order. From the stack with no layer, which wasn't the check's zero, they were 0.20 V off. The measured values were interpolated or scaled from other doses, and the other elements and quantities are unchecked at this one. No measured shift was compared for Nb. Measured with Sc alone, in other stacks: −0.05 V for a whole film of its oxide, with fixed charge taken out (Adachi et al., ECS Transactions 11(4), 157, 2007).", "limits": "There is no silicon channel, gate metal or fixed charge, and the layer was put at the interface by hand. The potentials have no explicit long-range electrostatics. PET-MAD's energies favour large dipoles more than r²SCAN's do, so it probably exaggerates differences between layers. The slab's free faces can set its gap. The melt's height is fixed by an assumed volume for each oxide, which the added thickness mostly repeats.", "note": "This is one small glass. Its step scatters from glass to glass by 0.6 to 1.2 V, depending on the layer, so only the mean of many is a prediction. A state's shares are as the DFT code divides it among the atoms, and another division would give other shares.", "zero_of_the_shifts": "The blank only adds HfO₂ to HfO₂, which should shift nothing, yet its vacuum step lies 0.41 ± 0.05 V from that of the stack with no layer, for an unknown cause. So the zero of these shifts is unsure by about that much, and those from the blank were mostly more negative than the measured ones. This layer's mean shift is negative from the blank and positive from the stack with no layer, so the calculation doesn't show which way it moves a threshold.", "threshold_shift_of_all_cells_V": {"mean": -0.199, "standard_error": 0.065, "cells": 128, "mean_from_the_stack_with_no_layer": 0.211}, "r2SCAN": {"vacuum_step_hafnia_less_silica_eV": 1.662, "slab_gap_eV": 2.13, "highest_filled_state_shares": {"Si": 0.0, "O": 0.94, "Hf": 0.06, "Sc": 0.0, "Nb": 0.0}, "lowest_empty_state_shares": {"Si": 0.01, "O": 0.32, "Hf": 0.03, "Sc": 0.03, "Nb": 0.61}, "threshold_shift_V": -2.402, "largest_force_left_eV_per_angstrom": 0.439, "dopants": {"Nb": {"effective_coordination_number": 5.12, "oxygen_bond_angstrom": 1.952, "share_of_its_oxygens_on_Si": 0.26, "share_of_its_oxygens_on_Hf": 0.58}, "Sc": {"effective_coordination_number": 4.72, "oxygen_bond_angstrom": 2.069, "share_of_its_oxygens_on_Si": 0.45, "share_of_its_oxygens_on_Hf": 0.45}}, "Si_O_Si_bridges": 39, "oxygens_on_one_Si": 18, "O_O_bonds": 0}, "structure_from_the_learned_potentials": {"cell_angstrom": [10.5, 10.5, 32.0], "elements": "Si O O Si Si Si Si O O Si Si O Si O O O O O O Si O O Si O O O O Si O Si O Si O O O O O O Si O O O Si O Si O Si Si O Si O Si Si O O Si O O O O O O O Si O Si O O O O O O O O O O Hf O O O O O O Hf Hf O Hf Hf Hf Hf O Hf O O Hf Hf Hf O O O O O O Hf Hf O O O O O O O Hf O O Hf O O O O O Hf O Hf O O O O O O O Hf O Hf O Hf Hf O O O Hf O Hf Hf O O Sc O O O Nb O O O O O O O Sc Sc Nb O O O O Nb O O O Sc Nb O Nb Sc Nb O O Sc O O", "tags": "111001111100101010001101100110101000101010111000011100101001101101110101111211211211111112111211211121221121112122111221211122121221121121112211111111111111111111111111111111111111", "positions_angstrom": [[1.863, 5.22, 14.454], [6.57, 7.778, 12.404], [4.189, 9.857, 10.029], [3.596, 3.694, 6.876], [5.059, 10.08, 8.696], [8.8, 4.348, 12.116], [0.488, 8.638, 15.634], [9.758, 10.404, 12.466], [8.493, 3.71, 13.561], [1.795, 7.174, 12.187], [6.963, 6.134, 8.464], [6.933, 4.547, 8.754], [10.024, 9.306, 11.273], [4.485, 0.013, 5.486], [7.48, 6.976, 19.999], [4.47, 0.942, 8.0], [0.743, 8.278, 11.606], [0.477, 1.61, 8.143], [4.698, 9.013, 7.548], [1.615, 8.083, 7.335], [3.297, 7.754, 12.519], [10.191, 5.792, 9.609], [4.222, 6.594, 6.829], [9.732, 0.948, 15.127], [7.977, 3.514, 11.015], [10.227, 4.294, 7.486], [6.672, 10.283, 8.863], [3.373, 0.449, 10.934], [1.336, 9.817, 14.847], [5.058, 1.201, 6.483], [10.4, 4.048, 11.624], [3.952, 9.093, 6.085], [10.062, 10.374, 9.996], [4.401, 7.62, 5.548], [2.312, 8.982, 6.126], [0.42, 6.954, 7.263], [0.68, 4.455, 15.201], [8.428, 6.353, 7.761], [4.261, 3.153, 9.881], [5.656, 6.439, 7.572], [3.303, 1.913, 10.233], [4.059, 3.789, 8.424], [0.857, 0.898, 15.009], [4.257, 0.514, 12.281], [7.184, 3.235, 9.649], [4.502, 2.638, 6.032], [7.608, 0.792, 7.964], [0.862, 3.185, 7.96], [8.03, 2.126, 8.835], [7.662, 7.204, 11.309], [2.045, 4.03, 17.534], [0.759, 4.895, 10.447], [9.959, 5.845, 8.002], [2.048, 3.235, 6.86], [8.412, 5.914, 11.962], [10.395, 0.1, 8.397], [6.914, 6.903, 9.902], [1.39, 3.783, 9.387], [3.802, 5.15, 6.228], [5.768, 2.583, 10.036], [1.841, 0.197, 11.26], [8.996, 0.065, 7.535], [9.39, 0.034, 18.527], [4.091, 4.35, 12.609], [0.916, 9.347, 8.136], [7.915, 4.145, 15.077], [4.013, 4.297, 10.995], [8.707, 8.397, 11.079], [6.688, 1.162, 6.648], [1.802, 5.945, 11.077], [2.917, 7.122, 7.744], [4.917, 3.04, 13.104], [3.946, 10.439, 22.471], [1.357, 3.633, 21.839], [2.223, 9.339, 20.307], [6.776, 0.362, 26.514], [8.436, 8.396, 20.945], [9.542, 8.493, 14.847], [8.706, 6.138, 24.874], [3.892, 5.155, 21.477], [5.688, 7.022, 15.175], [9.97, 4.098, 24.133], [0.683, 0.794, 20.035], [9.13, 1.078, 20.259], [0.092, 3.462, 16.923], [8.597, 4.63, 19.987], [2.764, 0.861, 20.866], [5.068, 6.798, 21.948], [0.229, 2.463, 23.194], [5.304, 5.938, 25.384], [10.273, 8.297, 19.847], [5.619, 2.462, 23.51], [1.146, 8.117, 22.395], [3.616, 9.53, 25.342], [5.827, 10.348, 21.633], [10.424, 6.095, 23.508], [7.642, 7.716, 24.168], [3.929, 2.484, 22.305], [2.009, 7.751, 18.503], [7.664, 2.148, 19.22], [6.688, 4.94, 26.358], [8.28, 7.857, 17.519], [0.408, 7.639, 24.638], [5.536, 9.981, 25.324], [1.414, 7.35, 20.661], [6.609, 8.505, 22.202], [7.45, 2.805, 24.424], [6.235, 6.307, 23.592], [6.556, 4.116, 22.329], [4.577, 0.033, 20.008], [2.028, 2.602, 24.259], [3.831, 7.54, 23.159], [2.78, 0.673, 24.086], [6.102, 8.009, 25.494], [9.084, 7.672, 22.714], [3.857, 8.947, 18.865], [1.855, 5.433, 19.654], [6.421, 0.394, 23.707], [4.662, 4.225, 24.361], [9.268, 10.18, 21.767], [3.55, 6.67, 25.886], [2.963, 4.128, 23.175], [0.005, 5.949, 21.391], [7.569, 9.834, 17.915], [8.585, 9.396, 24.785], [9.929, 0.93, 24.229], [7.225, 9.476, 15.706], [8.941, 2.526, 26.463], [3.024, 5.609, 15.575], [1.877, 5.764, 23.851], [4.496, 1.416, 24.91], [0.154, 4.2, 20.289], [4.635, 3.36, 17.45], [8.218, 1.054, 25.344], [5.751, 4.027, 19.723], [10.29, 9.414, 23.506], [8.342, 4.181, 25.559], [9.433, 2.716, 21.481], [1.47, 0.892, 22.427], [3.033, 2.546, 19.584], [2.5, 7.797, 24.642], [1.495, 9.728, 24.39], [8.293, 6.03, 18.473], [3.74, 4.427, 19.504], [6.36, 0.84, 17.156], [4.368, 1.096, 15.47], [7.855, 7.496, 15.612], [10.349, 2.854, 18.803], [8.619, 3.325, 16.332], [4.363, 7.647, 20.274], [5.02, 7.559, 13.481], [3.826, 5.896, 17.98], [8.296, 5.694, 15.168], [3.687, 9.06, 16.671], [1.282, 6.487, 13.562], [5.734, 8.973, 17.909], [1.326, 1.66, 13.657], [0.305, 9.362, 17.054], [8.536, 10.308, 14.232], [5.029, 5.177, 16.394], [5.188, 9.875, 16.114], [6.895, 0.939, 13.671], [10.342, 5.45, 17.891], [6.791, 5.202, 17.56], [6.347, 3.793, 15.381], [0.818, 9.813, 18.804], [1.331, 1.79, 16.308], [4.891, 5.669, 13.045], [2.516, 0.183, 18.272], [0.56, 1.448, 11.967], [5.13, 1.295, 13.718], [2.644, 4.305, 13.321], [1.897, 6.057, 17.442], [3.001, 2.128, 17.537], [7.178, 3.488, 20.761], [6.614, 1.712, 21.598], [5.017, 9.396, 14.203], [6.665, 2.878, 17.538], [1.127, 7.21, 16.067], [7.374, 9.946, 20.011]]}, "structure_after_r2SCAN": {"cell_angstrom": [10.5, 10.5, 32.0], "elements": "Si O O Si Si Si Si O O Si Si O Si O O O O O O Si O O Si O O O O Si O Si O Si O O O O O O Si O O O Si O Si O Si Si O Si O Si Si O O Si O O O O O O O Si O Si O O O O O O O O O O Hf O O O O O O Hf Hf O Hf Hf Hf Hf O Hf O O Hf Hf Hf O O O O O O Hf Hf O O O O O O O Hf O O Hf O O O O O Hf O Hf O O O O O O O Hf O Hf O Hf Hf O O O Hf O Hf Hf O O Sc O O O Nb O O O O O O O Sc Sc Nb O O O O Nb O O O Sc Nb O Nb Sc Nb O O Sc O O", "tags": "111001111100101010001101100110101000101010111000011100101001101101110101111211211211111112111211211121221121112122111221211122121221121121112211111111111111111111111111111111111111", "positions_angstrom": [[2.014, 5.401, 14.438], [6.64, 7.896, 12.31], [4.143, 9.873, 9.999], [3.596, 3.694, 6.876], [5.059, 10.08, 8.696], [8.847, 4.391, 12.07], [0.602, 8.83, 15.625], [9.823, 10.425, 12.449], [8.598, 3.762, 13.524], [1.898, 7.246, 12.109], [6.963, 6.134, 8.464], [6.933, 4.547, 8.754], [10.099, 9.342, 11.252], [4.485, 0.013, 5.486], [7.725, 7.427, 20.055], [4.47, 0.942, 8.0], [0.846, 8.339, 11.516], [0.477, 1.61, 8.143], [4.698, 9.013, 7.548], [1.615, 8.083, 7.335], [3.4, 7.833, 12.376], [10.221, 5.815, 9.595], [4.222, 6.594, 6.829], [9.766, 1.046, 15.138], [8.037, 3.504, 10.994], [10.227, 4.294, 7.486], [6.672, 10.283, 8.863], [3.34, 0.494, 10.897], [1.429, 10.028, 14.832], [5.058, 1.201, 6.483], [10.447, 4.107, 11.6], [3.952, 9.093, 6.085], [10.052, 10.391, 9.97], [4.401, 7.62, 5.548], [2.312, 8.982, 6.126], [0.42, 6.954, 7.263], [0.815, 4.672, 15.189], [8.428, 6.353, 7.761], [4.277, 3.173, 9.891], [5.656, 6.439, 7.572], [3.295, 1.944, 10.172], [4.059, 3.789, 8.424], [0.894, 1.088, 15.045], [4.242, 0.592, 12.215], [7.199, 3.24, 9.657], [4.502, 2.638, 6.032], [7.608, 0.792, 7.964], [0.862, 3.185, 7.96], [8.03, 2.126, 8.835], [7.712, 7.256, 11.259], [2.228, 4.313, 17.483], [0.806, 4.934, 10.429], [9.959, 5.845, 8.002], [2.048, 3.235, 6.86], [8.416, 5.928, 11.866], [10.395, 0.1, 8.397], [6.934, 6.95, 9.864], [1.39, 3.783, 9.387], [3.802, 5.15, 6.228], [5.783, 2.588, 10.039], [1.804, 0.286, 11.234], [8.996, 0.065, 7.535], [9.708, 0.44, 18.44], [4.206, 4.422, 12.623], [0.916, 9.347, 8.136], [8.127, 4.416, 14.993], [4.064, 4.316, 11.003], [8.816, 8.39, 11.029], [6.688, 1.162, 6.648], [1.861, 5.987, 11.022], [2.917, 7.122, 7.744], [5.01, 3.099, 13.115], [4.238, 10.879, 22.413], [1.649, 4.122, 21.75], [2.517, 9.729, 20.206], [7.073, 0.866, 26.425], [8.778, 8.898, 20.896], [9.651, 8.623, 14.906], [9.003, 6.642, 24.785], [4.187, 5.558, 21.414], [5.786, 7.156, 15.058], [10.267, 4.602, 24.044], [1.064, 1.195, 19.879], [9.523, 1.615, 20.088], [0.279, 3.772, 16.942], [8.819, 5.043, 19.919], [3.062, 1.258, 20.826], [5.457, 7.17, 21.892], [0.514, 2.964, 23.118], [5.601, 6.442, 25.294], [10.589, 8.698, 19.807], [5.899, 2.958, 23.435], [1.506, 8.566, 22.328], [3.914, 10.034, 25.253], [6.124, 10.801, 21.567], [10.708, 6.6, 23.452], [7.94, 8.22, 24.079], [4.188, 2.927, 22.254], [2.282, 8.076, 18.446], [7.896, 2.533, 19.084], [6.986, 5.444, 26.268], [8.626, 8.309, 17.56], [0.706, 8.143, 24.549], [5.833, 10.485, 25.234], [1.76, 7.755, 20.632], [6.921, 8.987, 22.153], [7.747, 3.309, 24.335], [6.614, 6.744, 23.522], [6.73, 4.642, 22.115], [4.85, 0.386, 19.954], [2.325, 3.105, 24.17], [4.22, 7.907, 23.113], [3.078, 1.177, 23.997], [6.399, 8.513, 25.405], [9.418, 8.198, 22.648], [4.138, 9.266, 18.832], [2.134, 5.799, 19.587], [6.719, 0.898, 23.617], [4.959, 4.729, 24.271], [9.618, 10.68, 21.621], [3.847, 7.174, 25.797], [3.238, 4.625, 23.136], [0.266, 6.415, 21.316], [7.883, 10.19, 17.895], [8.882, 9.9, 24.696], [10.226, 1.434, 24.14], [7.283, 9.481, 15.579], [9.238, 3.029, 26.374], [3.193, 5.836, 15.521], [2.174, 6.268, 23.762], [4.794, 1.92, 24.821], [0.392, 4.675, 20.253], [4.883, 3.587, 17.303], [8.515, 1.558, 25.255], [6.056, 4.569, 19.466], [10.592, 9.935, 23.435], [8.64, 4.685, 25.47], [9.716, 3.175, 21.423], [1.747, 1.374, 22.34], [3.352, 2.886, 19.516], [2.797, 8.301, 24.552], [1.792, 10.232, 24.301], [8.532, 6.527, 18.52], [3.999, 4.789, 19.529], [6.762, 1.094, 16.904], [4.568, 1.202, 15.402], [7.868, 7.502, 15.763], [10.526, 3.197, 18.842], [8.82, 3.657, 16.297], [4.57, 7.956, 20.23], [5.099, 7.685, 13.394], [4.073, 6.154, 17.921], [8.532, 5.945, 14.828], [4.002, 9.053, 16.605], [1.408, 6.621, 13.51], [5.995, 9.384, 17.907], [1.325, 1.84, 13.665], [0.513, 9.578, 17.042], [8.625, 10.331, 14.226], [5.219, 5.471, 16.319], [5.405, 10.011, 16.064], [6.994, 0.958, 13.511], [10.575, 5.782, 17.933], [7.131, 6.122, 17.2], [6.572, 4.114, 15.39], [1.119, 10.161, 18.71], [1.377, 2.022, 16.318], [4.999, 5.765, 12.989], [2.852, 0.449, 18.064], [0.543, 1.536, 12.008], [5.236, 1.302, 13.617], [2.76, 4.426, 13.337], [2.143, 6.371, 17.424], [3.208, 2.447, 17.484], [7.372, 3.91, 20.601], [6.822, 2.206, 21.494], [5.1, 9.513, 14.101], [6.886, 3.02, 17.336], [1.319, 7.428, 16.028], [7.649, 10.371, 19.933]]}, "run_times": ["melt and quench of 2 cells with the learned potential PET-MAD, 64 runs (180 atoms): 2,268 to 5,567 s each on 4 vCPUs (AMD EPYC, Intel Xeon).", "r²SCAN relaxation, 128 runs (180 atoms): 93 to 1,139 s each on 16 vCPUs (AMD EPYC, Intel Xeon).", "HSE06 single point, 4 runs (180 atoms): 490 to 1,133 s each on 16 vCPUs (AMD EPYC, Intel Xeon)."]}